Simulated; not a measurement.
{"formula": "BaMo(BO3)2", "space_group": "P-1", "property": "lattice thermal conductivity", "of": {"temperature_K": 600}, "method": {"name": "the phonons' Boltzmann equation with three-phonon, four-phonon and isotope scattering but none by spins, and wave-like tunnelling between branches, on forces from r²SCAN+U", "program": "The DFT code, phono3py 4.13 and FourPhonon 1.3, with our own scripts for the force constants", "known_error": "Our test against measurement left out runs that failed such a check."}, "notes": ["The crystal is taken as perfectly ordered, and any mixing of its elements on one kind of site, as in a solid solution, would usually lower the conductivity, and greatly if their masses differ widely.", "The forces are those of the antiferromagnetic state that was calculated, at 0 K. Heat that the spins carry is left out, and so is their scattering of phonons. That scattering would lower the lattice's part, above all where the spins are disordered. In our test at 300 K, MnF₂, MnO and MnTe, and NiO and Fe₂O₃ with a U, came out at 0.7 to 1.4 times their measured conductivities, but Cr₂O₃ at 3.4 times.", "An element's sites are numbered in the order in which the structure lists them.", "Wavevectors q are in the reciprocal axes of the conventional cell.", "The remaining notes are on the crystal's structure and ground state.", "The gap in r²SCAN+U may be too narrow, but a U on Mo or W can also open a gap in a crystal that is really a metal.", "r²SCAN+U can choose the wrong magnetic order, or give one to a crystal that really has none.", "With a U, an order of the d orbitals can distort a crystal far more than it really does."], "caution": "Some of these results are doubtful; see the notes after them.", "structure": {"cell": {"a": 5.026, "b": 5.113, "c": 6.322, "alpha": 91.62, "beta": 111.6, "gamma": 119.34}, "sites": [["Ba", "1a", 0, 0, 0], ["Mo", "1g", 0, 0.5, 0.5], ["B", "2i", 0.462, 0.2264, 0.6999], ["O", "2i", 0.2284, 0.5505, 0.2912], ["O", "2i", 0.2457, 0.3155, 0.7012], ["O", "2i", 0.3977, 0.9395, 0.7209]], "relaxed_in": "r²SCAN+U (U = 2.7 eV on Mo)", "starting_structure": "a calculated one from the Alexandria database"}, "values": {"conductivity_W_per_m_K": null}, "ground_state": {"method": "r²SCAN+U", "program": "dft", "energy_above_hull_meV_per_atom": 29, "magnetic_order": "antiferromagnetic"}, "notes_on_the_results": {"notes": ["The conductivity isn't settled, since the fitted force constants miss the cubic forces by 26.6%, where the limit is 25%. That is a failure of the fit, which in a magnet or a metal can come of the electrons changing their state as the atoms move.", "Its phonons' widths are on average 11.6% of their frequencies, where we trust this perturbation theory only up to 8%. Without four-phonon scattering, whose calculated rates are unsure once they are so high, the mean width would be 6.4%. The solution itself came to 1.42 W/(m K), as a mean over directions. That and the figures below may be far off, and count as no values. In our tests, crystals that were too anharmonic mostly came out at 0.4 to 0.9 times their measured conductivities, but CuI at 4 times. The force constants were fitted to the forces in 70 randomly displaced supercells, with Born charges found by perturbation theory with PBEsol+U, on the crystal as relaxed in that, with a U of 4.38 eV on Mo.", "By direction, the solution came to 1.84 W/(m K) along a, 1.75 along b and 0.96 along c, and its principal values are 0.68, 1.73 and 1.85. The lowest lies 4° from the normal to a and b.", "The heat capacity is 2.78 MJ/(m³ K). In displacements as large as classical thermal motion's, the cubic forces are 21% of the harmonic ones. The strongest bonds set that figure, which says little of a loosely held atom. Over all the modes, most of which carry little heat, the phonons' widths are on average 11.6% of their frequencies, and would be 6.4% without four-phonon scattering. Four-phonon collisions make 37% of the scattering of those that carry the heat.", "Half of the heat is carried by phonons below 59 cm⁻¹, and nine tenths below 368, in a spectrum that reaches 1406 and whose widest gap runs from 756 to 980. Half is carried by free paths of over 2.0 nm, in modes that hold 1.3% of the heat capacity. Half is carried by phonons that are faster than 2.7 km/s, and half by those that live longer than 0.92 ps. These medians follow whichever modes still carry the heat, so more scattering can raise them. Those figures are of the mean over directions. In the worst one, half of the heat is carried by modes that hold 0.49% of the heat capacity, and the carriers' velocities have a median component that way of 1.6 km/s, and their lifetimes a median of 1.4 ps. In the best, those are 0.97%, 2.2 km/s and 0.90 ps.", "By frequency, in steps of 100 cm⁻¹ from zero, the shares of the heat are 64, 15, 5, 7, 2, 0 and 2%, with 5% above 700. By branch, counted from the lowest at each wavevector, the first 6 carry 17, 25, 19, 3, 3 and 3%, and the other 24 together 29%.", "These are the 8 modes with the largest shares of the heat on this mesh of 891 wavevectors, each with its number of equivalent wavevectors, its frequency, speed and lifetime, and their joint share: branch 2 at q = (1/11, −1/9, 0), ×2, 30 cm⁻¹, 4.4 km/s, 9.1 ps, 3.1%; branch 3 at q = (1/11, 0, 0), ×2, 50 cm⁻¹, 6.5 km/s, 3.6 ps, 2.4%; branch 3 at q = (0, 0, 1/9), ×2, 28 cm⁻¹, 4.5 km/s, 7.7 ps, 2.3%; branch 3 at q = (1/11, −1/9, 0), ×2, 55 cm⁻¹, 6.5 km/s, 2.9 ps, 2.2%; branch 2 at q = (0, 0, 1/9), ×2, 18 cm⁻¹, 4.0 km/s, 8.8 ps, 2.0%; branch 3 at q = (1/11, 0, −1/9), ×2, 50 cm⁻¹, 6.3 km/s, 3.0 ps, 1.9%; branch 2 at q = (1/11, 0, 0), ×2, 28 cm⁻¹, 4.3 km/s, 5.6 ps, 1.7%; branch 3 at q = (0, 1/9, 0), ×2, 57 cm⁻¹, 6.0 km/s, 2.6 ps, 1.6%. The modes nearest Γ also stand for the longer waves that the mesh misses, so their shares, and those of the lowest frequencies, depend on the mesh. The four-phonon rates are sampled at random, so the lifetime and share of a mode that is scattered mostly that way can be far off.", "It would be 42% higher without four-phonon scattering, 1% higher with one isotope of each element, and the same by relaxation times, which treat every collision as resisting the flow. Tunnelling between modes gives 44% of it, or 0.62 W/(m K), which is left out of the shares of the heat above. Our own correction for the longest sound waves, which phono3py's mesh samples poorly, gives 8% of the conductivity. In grains of 100 nm, whose walls scatter every phonon, it is 1.35 W/(m K), or 95% as much. That includes 0.62 W/(m K) of tunnelling, which was calculated again with the walls' scattering added to the modes' widths. Of the heat in those grains, tunnelling aside, half is carried below 63 cm⁻¹ and nine tenths below 384, and the lowest three branches carry 58%. With tunnelling, the conductivity within such a grain is 1.76 W/(m K) along a, 1.66 along b and 0.91 along c. Tunnelling isn't calculated again for the mean values without four-phonon scattering and with one isotope of each element, but is held at 0.62 W/(m K).", "By the fitted force constants, the lowest optical mode at Γ is 95 cm⁻¹, with 49% of its kinetic energy on Ba and 41% on O (21% on O2 and 11% on O1); and the lowest mode of the waves that double the cell, at q = (0, 1/2, 0), is 38 cm⁻¹, with 52% of its kinetic energy on Ba and 46% on O (24% on O1 and 14% on O2). Under 40 cm⁻¹ the fit can be off by tens of cm⁻¹, and can hide a weak instability. A mode can be low because its atoms are heavy, so these shares needn't show which atom is held most loosely.", "At 600 K its phonons are strongly damped. Heat then also shifts their frequencies, which is left out, and can change the value by a third or more.", "A separate calculation of its harmonic spectrum, by frozen waves, found no imaginary mode at its own wavevectors.", "The remaining notes are on the crystal's structure and ground state.", "The crystal's relaxation began in space group R-3 with 10 atoms in the primitive cell, and didn't keep that symmetry."]}, "run_times": {"this_property": ["Drawing of randomly displaced supercells: 3 s on 4 vCPUs (AMD EPYC).", "r²SCAN+U single point, 74 runs (spin-polarised): from 21 s (60 atoms, 2×2×2 k-mesh) to 3.8 min (100 atoms, 2×2×2 k-mesh) on 16 vCPUs, summing to 1.8 h.", "PBEsol+U single point, 4 runs (20 atoms, spin-polarised): from 13 s (24 k-points, light settings) to 21 s (40 k-points) on 4 vCPUs (Intel Xeon), summing to 69 s.", "PBEsol+U single point (20 atoms, 168 k-points, spin-polarised): 21 s on 16 vCPUs (Intel Xeon).", "PBEsol+U search for the lowest filling of the orbitals, 2 runs (20 atoms, 18 k-points, spin-polarised, light settings): 14 to 82 s each on 4 vCPUs (Intel Xeon).", "PBEsol+U relaxation (20 atoms, 40 k-points, spin-polarised, 8 steps): 16 s on 16 vCPUs (Intel Xeon).", "PBEsol+U single point with band energies, 2 runs (20 atoms, 168 k-points, spin-polarised): 14 s (bands at 51 k-points) and 36 s (bands at 138 k-points) on 16 vCPUs.", "PBEsol+U DFPT permittivity and Born charges with their ground state (20 atoms, 80 k-points, further k-points of its own for the field's response, spin-polarised): 64 s on 16 vCPUs (Intel Xeon).", "phono3py and FourPhonon, phonon Boltzmann transport with three-phonon scattering and randomly sampled four-phonon processes, after a fit of force constants to given forces (10 atoms, 891 three-phonon q-points): 8.6 min on 16 vCPUs (Intel Xeon).", "Together these used 33 vCPU-hours."]}}